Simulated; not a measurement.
{"formula": "Pb3Cu3(PO4)4", "space_group": "C2/c", "property": "magnetic ground state among collinear orders", "method": {"name": "r²SCAN", "program": "dft", "known_error": "On insulators without a U in our tests, it told rightly whether a magnet has a net moment or is an antiferromagnet in 124 of 135, missed measured ordered moments by 0.4 μB on average, and gave an order to 9 of 22 that really have none. Its competing phases and elements may have used any of our builds. Put on one zero, their energies agreed within 0.13 meV per atom in nine of ten, but about one magnetic run in fifty ended in another state."}, "notes": ["The moments are spins alone, and a site's is that within a sphere whose radius is about 0.4 of its atom's shortest bond.", "A label such as Cu1 counts that element's sites, in the structure's order.", "The values with spin–orbit coupling rest on a further run, with no atom moved and the spins started along c. All the others leave it out."], "caution": "Some of these results are doubtful; see the notes after them.", "structure": {"cell": {"a": 17.726, "b": 4.924, "c": 17.95, "beta": 115.99}, "sites": [["Pb", "4e", 0, 0.2113, 0.25], ["Pb", "8f", 0.1075, 0.196, 0.0949], ["Cu", "4c", 0.25, 0.25, 0], ["Cu", "8f", 0.225, 0.2198, 0.3532], ["P", "8f", 0.1354, 0.2432, 0.4698], ["P", "8f", 0.1512, 0.2752, 0.7378], ["O", "8f", 0.054, 0.1659, 0.473], ["O", "8f", 0.0665, 0.1313, 0.709], ["O", "8f", 0.1333, 0.1785, 0.385], ["O", "8f", 0.1413, 0.4152, 0.242], ["O", "8f", 0.1555, 0.4547, 0.9935], ["O", "8f", 0.1777, 0.2156, 0.6662], ["O", "8f", 0.2079, 0.067, 0.5371], ["O", "8f", 0.2185, 0.1736, 0.8215]], "relaxed_in": "r²SCAN", "starting_structure": "a calculated one from the Materials Project"}, "values": {"magnetic_order": "ferrimagnetic", "kind_of_order_is_decided_in_this_method": false, "net_moment_μB_per_formula_unit": 1.0, "magnetisation_T": 0.033, "site_moments_μB": {"Cu1": -0.68, "Cu2": 0.71, "O3": 0.05, "O5": -0.06, "O6": 0.06, "O8": 0.04}, "with_spin_orbit": {"sizes_of_spin_moments_μB": {"Cu": 0.7}, "net_spin_moment_μB_per_formula_unit": 1.0}, "without_it_on_the_same_k_points": {"sizes_of_spin_moments_μB": {"Cu": 0.7}, "net_spin_moment_μB_per_formula_unit": 1.0}, "list_of_orders": [{"order": "spins opposed in all of the Cu1–Cu2 pairs at 3.39 Å, all at 3.60 Å, none of the Cu2–Cu2 pairs at 4.84 Å and all at 7.16 Å", "energy_meV_per_magnetic_atom": -5.9}, {"order": "the ground state's order (spins opposed in all of the Cu1–Cu2 pairs at 3.39 Å, all at 3.60 Å, none of the Cu2–Cu2 pairs at 4.84 Å and none at 7.16 Å)", "energy_meV_per_magnetic_atom": -5.9}, {"order": "spins opposed in all of the Cu1–Cu2 pairs at 3.39 Å, all at 3.60 Å, all of the Cu2–Cu2 pairs at 4.84 Å and all at 7.16 Å", "energy_meV_per_magnetic_atom": -5.6}, {"order": "parallel spins", "energy_meV_per_magnetic_atom": 0}]}, "ground_state": {"method": "r²SCAN", "program": "dft", "energy_above_hull_meV_per_atom": 0}, "notes_on_the_results": {"notes": ["By their coarse meshes of k-points, the list's energies can be several meV off.", "The magnetic order is undecided, since the lowest states are too close to rank with confidence. One of them has opposed spins and no net moment, and the values are for another. Spins are opposed in all of the Cu1–Cu2 pairs at 3.39 Å and in all at 3.60 Å.", "This is the lowest state found from 21 collinear starts. The list's distances and energies, per Cu, are from rougher runs with fewer k-points, on the structure relaxed from parallel spins. With the two compared states relaxed and with the full k-points, this state lies 6.2 meV per Cu below parallel spins. The list leaves out further states, from −5.6 up.", "Without a U, the gap in r²SCAN of a compound with moments on an open d shell can be several times too narrow."]}}